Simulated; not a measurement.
{"material": "amorphous Al₀.₉Y₀.₁O₁.₅ on 4H-SiC", "family": "amorphous insulators on GaN and silicon carbide", "design": {"channel": "4H-SiC", "host": "Al", "guest": "Y", "share": 0.1, "nitrogen": 0}, "what": "one periodic stack of amorphous Al₀.₉Y₀.₁O₁.₅ and 4H-SiC(0001), with two interfaces", "formula": "Al40Y4C120H24O78Si120", "method": "Quenched from the melt with the learned potential PET-MAD, and partly relaxed in r²SCAN with the channel's inner planes held. The barriers use this stack's line-up, HSE06 edges for the channel, and dielectric-dependent PBE0 edges for the vibrating glass. The channel is two mirrored halves, whose backs are capped with hydrogen and face each other across a gap.", "check_against_measurements": {"summary": "Barriers for holes were compared with 18 photoemission values from three groups, mostly of simple oxides on GaN. A change of insulator within one group's values was 0.63 eV off, against 1.03 eV for predicting no change, but among the metal oxides alone it was hardly better than predicting no change. Barriers for electrons failed the same check (1.6 eV off, no better than no change), and oxynitrides, the interface's own dipole and the other properties are unchecked.", "properties": {"barrier for holes": {"bar": "missed, with an error in a change of 0.63 eV, where 0.5 was allowed and predicting no change gives 1.03", "least_change_taken_as_resolved": "0.65 eV"}}, "failed": {"barrier for electrons": "an error in a change of 1.63 eV, against a bar of 0.50 and 1.60 for predicting no change"}}, "known_limit": "Against 12 measured cases on GaN and SiC, ten of this method's conduction edges were within about 0.8 eV, as often high as low. MgO's was about 3 eV too low, and that of an oxide of Al and Ti 1.5 eV too high. So a change in the barrier for electrons between insulators was no better than predicting none.", "caveats": ["By our own rule, a cell is partly crystallised if its cations' strongest Bragg peak is over half a perfect crystal's. Glassy ones have 0.15 to 0.4 of it, and some lie between.", "The hybrid's gaps of these glasses can miss those of real films by about 2 eV either way. Silica's is 9.9 eV against a measured 8.9 (Afanas'ev and Stesmans, 2000), and MgO's barriers on GaN are 2.3 eV for holes and 0.1 for electrons, against a measured 1.2 and 2.8 (Supardan and colleagues, 2019)."], "against_photoemission": "This very pair wasn't compared. In the check's Al₂O₃ on 4H-SiC, the insulator's conduction edge over the channel's valence edge is 0.82 eV below one group's measured value, and the barrier for holes is 0.71 eV above one group's measured value. This design may miss by another amount.", "quench_ps": 13.8, "partly_crystallised": false, "strongest_bragg_peak_of_the_cations": 0.207, "barriers_ev": {"electrons": 0.157, "holes": 3.753}, "r2scan_gap_at_one_k_point_ev": 2.912, "largest_force_left_ev_angstrom": 0.085, "structure_from_learned_potential": {"lattice_angstrom": [[9.228, 5.328, 0.0], [-9.228, 5.328, 0.0], [0.0, 0.0, 44.911]], "sites_fractional": [["Si", 0.0008, 0.5075, 0.6121], ["Si", 0.1628, 0.8356, 0.611], ["Si", 0.0016, 0.0049, 0.6101], ["Si", 0.1653, 0.3385, 0.6106], ["Si", 0.3304, 0.6687, 0.6104], ["Si", 0.3315, 0.1738, 0.6114], ["Si", 0.4937, 0.5024, 0.6104], ["Si", 0.6653, 0.8321, 0.6076], ["Si", 0.4951, 0.0011, 0.6097], ["Si", 0.6644, 0.3392, 0.6113], ["Si", 0.8293, 0.6709, 0.6102], ["Si", 0.828, 0.1671, 0.611], ["C", 0.1666, 0.6721, 0.5965], ["C", 0.3292, 0.0036, 0.5974], ["C", 0.1659, 0.1718, 0.5962], ["C", 0.3309, 0.5038, 0.5958], ["C", 0.4979, 0.8346, 0.5958], ["C", 0.4978, 0.3377, 0.5968], ["C", 0.6618, 0.6654, 0.5952], ["C", 0.8326, 0.0029, 0.5964], ["C", 0.6637, 0.1699, 0.5968], ["C", 0.8329, 0.5041, 0.5971], ["C", 0.9986, 0.836, 0.5964], ["C", 0.9952, 0.3353, 0.5979], ["Si", 0.1666, 0.6677, 0.5544], ["Si", 0.3322, 0.0005, 0.5547], ["Si", 0.1668, 0.1677, 0.5544], ["Si", 0.3332, 0.5007, 0.5541], ["Si", 0.4991, 0.8331, 0.5539], ["Si", 0.4995, 0.3341, 0.5546], ["Si", 0.6655, 0.6657, 0.5537], ["Si", 0.8336, 0.001, 0.5541], ["Si", 0.6665, 0.1676, 0.5545], ["Si", 0.8334, 0.5006, 0.5548], ["Si", 0.0001, 0.8335, 0.5543], ["Si", 0.9987, 0.3335, 0.555], ["C", 0.1667, 0.5, 0.5402], ["C", 0.3333, 0.8333, 0.5402], ["C", 0.1667, 1.0, 0.5402], ["C", 0.3333, 0.3333, 0.5402], ["C", 0.5, 0.6667, 0.5402], ["C", 0.5, 0.1667, 0.5402], ["C", 0.6667, 0.5, 0.5402], ["C", 0.8333, 0.8333, 0.5402], ["C", 0.6667, 1.0, 0.5402], ["C", 0.8333, 0.3333, 0.5402], ["C", 0.0, 0.6667, 0.5402], ["C", 0.0, 0.1667, 0.5402], ["Si", 0.1667, 0.5, 0.4981], ["Si", 0.3333, 0.8333, 0.4981], ["Si", 0.1667, 1.0, 0.4981], ["Si", 0.3333, 0.3333, 0.4981], ["Si", 0.5, 0.6667, 0.4981], ["Si", 0.5, 0.1667, 0.4981], ["Si", 0.6667, 0.5, 0.4981], ["Si", 0.8333, 0.8333, 0.4981], ["Si", 0.6667, 1.0, 0.4981], ["Si", 0.8333, 0.3333, 0.4981], ["Si", 0.0, 0.6667, 0.4981], ["Si", 0.0, 0.1667, 0.4981], ["C", 0.1667, 0.6667, 0.484], ["C", 0.3333, 0.0, 0.484], ["C", 0.1667, 0.1667, 0.484], ["C", 0.3333, 0.5, 0.484], ["C", 0.5, 0.8333, 0.484], ["C", 0.5, 0.3333, 0.484], ["C", 0.6667, 0.6667, 0.484], ["C", 0.8333, 0.0, 0.484], ["C", 0.6667, 0.1667, 0.484], ["C", 0.8333, 0.5, 0.484], ["C", 0.0, 0.8333, 0.484], ["C", 0.0, 0.3333, 0.484], ["Si", 0.1667, 0.6667, 0.442], ["Si", 0.3333, 0.0, 0.442], ["Si", 0.1667, 0.1667, 0.442], ["Si", 0.3333, 0.5, 0.442], ["Si", 0.5, 0.8333, 0.442], ["Si", 0.5, 0.3333, 0.442], ["Si", 0.6667, 0.6667, 0.442], ["Si", 0.8333, 0.0, 0.442], ["Si", 0.6667, 0.1667, 0.442], ["Si", 0.8333, 0.5, 0.442], ["Si", 0.0, 0.8333, 0.442], ["Si", 0.0, 0.3333, 0.442], ["C", 1.0, 0.5, 0.4281], ["C", 0.1667, 0.8333, 0.4281], ["C", 0.0, 0.0, 0.4281], ["C", 0.1667, 0.3333, 0.4281], ["C", 0.3333, 0.6667, 0.4281], ["C", 0.3333, 0.1667, 0.4281], ["C", 0.5, 0.5, 0.4281], ["C", 0.6667, 0.8333, 0.4281], ["C", 0.5, 1.0, 0.4281], ["C", 0.6667, 0.3333, 0.4281], ["C", 0.8333, 0.6667, 0.4281], ["C", 0.8333, 0.1667, 0.4281], ["Si", 1.0, 0.5, 0.3859], ["Si", 0.1667, 0.8333, 0.3859], ["Si", 0.0, 0.0, 0.3859], ["Si", 0.1667, 0.3333, 0.3859], ["Si", 0.3333, 0.6667, 0.3859], ["Si", 0.3333, 0.1667, 0.3859], ["Si", 0.5, 0.5, 0.3859], ["Si", 0.6667, 0.8333, 0.3859], ["Si", 0.5, 1.0, 0.3859], ["Si", 0.6667, 0.3333, 0.3859], ["Si", 0.8333, 0.6667, 0.3859], ["Si", 0.8333, 0.1667, 0.3859], ["C", 0.1667, 0.6667, 0.3719], ["C", 0.3333, 0.0, 0.3719], ["C", 0.1667, 0.1667, 0.3719], ["C", 0.3333, 0.5, 0.3719], ["C", 0.5, 0.8333, 0.3719], ["C", 0.5, 0.3333, 0.3719], ["C", 0.6667, 0.6667, 0.3719], ["C", 0.8333, 0.0, 0.3719], ["C", 0.6667, 0.1667, 0.3719], ["C", 0.8333, 0.5, 0.3719], ["C", 0.0, 0.8333, 0.3719], ["C", 0.0, 0.3333, 0.3719], ["H", 0.1667, 0.6667, 0.3481], ["H", 0.3333, 0.0, 0.3481], ["H", 0.1667, 0.1667, 0.3481], ["H", 0.3333, 0.5, 0.3481], ["H", 0.5, 0.8333, 0.3481], ["H", 0.5, 0.3333, 0.3481], ["H", 0.6667, 0.6667, 0.3481], ["H", 0.8333, 0.0, 0.3481], ["H", 0.6667, 0.1667, 0.3481], ["H", 0.8333, 0.5, 0.3481], ["H", 0.0, 0.8333, 0.3481], ["H", 0.0, 0.3333, 0.3481], ["Si", 0.0063, 0.5039, 0.9987], ["Si", 0.1686, 0.8297, 0.9985], ["Si", 0.0021, 0.0029, 0.0006], ["Si", 0.1724, 0.3347, 0.9989], ["Si", 0.3416, 0.6673, 0.9985], ["Si", 0.3326, 0.1652, 0.0003], ["Si", 0.5016, 0.5015, 0.9998], ["Si", 0.6724, 0.837, 1.0], ["Si", 0.5015, 0.0017, 0.0013], ["Si", 0.6714, 0.3383, 0.9997], ["Si", 0.8382, 0.6704, 0.999], ["Si", 0.8339, 0.169, 0.0006], ["C", 0.173, 0.668, 0.0133], ["C", 0.3331, 0.9984, 0.0137], ["C", 0.168, 0.1672, 0.0145], ["C", 0.335, 0.5003, 0.0142], ["C", 0.5052, 0.8361, 0.0137], ["C", 0.5014, 0.3334, 0.0131], ["C", 0.6706, 0.6697, 0.0137], ["C", 0.836, 0.0031, 0.0138], ["C", 0.6691, 0.1693, 0.0144], ["C", 0.838, 0.5036, 0.0133], ["C", 0.0048, 0.8367, 0.0131], ["C", 0.0024, 0.334, 0.0125], ["Si", 0.168, 0.6669, 0.0555], ["Si", 0.3327, 0.9992, 0.0559], ["Si", 0.167, 0.1669, 0.0562], ["Si", 0.3332, 0.5, 0.0558], ["Si", 0.5006, 0.8332, 0.0559], ["Si", 0.5002, 0.3335, 0.0556], ["Si", 0.6673, 0.6672, 0.0558], ["Si", 0.8336, 0.0004, 0.0563], ["Si", 0.6673, 0.1673, 0.0563], ["Si", 0.8342, 0.5009, 0.0555], ["Si", 0.0012, 0.8339, 0.0556], ["Si", 0.0005, 0.3337, 0.0555], ["C", 0.1667, 0.5, 0.07], ["C", 0.3333, 0.8333, 0.07], ["C", 0.1667, 1.0, 0.07], ["C", 0.3333, 0.3333, 0.07], ["C", 0.5, 0.6667, 0.07], ["C", 0.5, 0.1667, 0.07], ["C", 0.6667, 0.5, 0.07], ["C", 0.8333, 0.8333, 0.07], ["C", 0.6667, 1.0, 0.07], ["C", 0.8333, 0.3333, 0.07], ["C", 0.0, 0.6667, 0.07], ["C", 0.0, 0.1667, 0.07], ["Si", 0.1667, 0.5, 0.1121], ["Si", 0.3333, 0.8333, 0.1121], ["Si", 0.1667, 1.0, 0.1121], ["Si", 0.3333, 0.3333, 0.1121], ["Si", 0.5, 0.6667, 0.1121], ["Si", 0.5, 0.1667, 0.1121], ["Si", 0.6667, 0.5, 0.1121], ["Si", 0.8333, 0.8333, 0.1121], ["Si", 0.6667, 1.0, 0.1121], ["Si", 0.8333, 0.3333, 0.1121], ["Si", 0.0, 0.6667, 0.1121], ["Si", 0.0, 0.1667, 0.1121], ["C", 0.1667, 0.6667, 0.1262], ["C", 0.3333, 0.0, 0.1262], ["C", 0.1667, 0.1667, 0.1262], ["C", 0.3333, 0.5, 0.1262], ["C", 0.5, 0.8333, 0.1262], ["C", 0.5, 0.3333, 0.1262], ["C", 0.6667, 0.6667, 0.1262], ["C", 0.8333, 0.0, 0.1262], ["C", 0.6667, 0.1667, 0.1262], ["C", 0.8333, 0.5, 0.1262], ["C", 0.0, 0.8333, 0.1262], ["C", 0.0, 0.3333, 0.1262], ["Si", 0.1667, 0.6667, 0.1682], ["Si", 0.3333, 0.0, 0.1682], ["Si", 0.1667, 0.1667, 0.1682], ["Si", 0.3333, 0.5, 0.1682], ["Si", 0.5, 0.8333, 0.1682], ["Si", 0.5, 0.3333, 0.1682], ["Si", 0.6667, 0.6667, 0.1682], ["Si", 0.8333, 0.0, 0.1682], ["Si", 0.6667, 0.1667, 0.1682], ["Si", 0.8333, 0.5, 0.1682], ["Si", 0.0, 0.8333, 0.1682], ["Si", 0.0, 0.3333, 0.1682], ["C", 1.0, 0.5, 0.1821], ["C", 0.1667, 0.8333, 0.1821], ["C", 0.0, 0.0, 0.1821], ["C", 0.1667, 0.3333, 0.1821], ["C", 0.3333, 0.6667, 0.1821], ["C", 0.3333, 0.1667, 0.1821], ["C", 0.5, 0.5, 0.1821], ["C", 0.6667, 0.8333, 0.1821], ["C", 0.5, 1.0, 0.1821], ["C", 0.6667, 0.3333, 0.1821], ["C", 0.8333, 0.6667, 0.1821], ["C", 0.8333, 0.1667, 0.1821], ["Si", 1.0, 0.5, 0.2243], ["Si", 0.1667, 0.8333, 0.2243], ["Si", 0.0, 0.0, 0.2243], ["Si", 0.1667, 0.3333, 0.2243], ["Si", 0.3333, 0.6667, 0.2243], ["Si", 0.3333, 0.1667, 0.2243], ["Si", 0.5, 0.5, 0.2243], ["Si", 0.6667, 0.8333, 0.2243], ["Si", 0.5, 1.0, 0.2243], ["Si", 0.6667, 0.3333, 0.2243], ["Si", 0.8333, 0.6667, 0.2243], ["Si", 0.8333, 0.1667, 0.2243], ["C", 0.1667, 0.6667, 0.2383], ["C", 0.3333, 0.0, 0.2383], ["C", 0.1667, 0.1667, 0.2383], ["C", 0.3333, 0.5, 0.2383], ["C", 0.5, 0.8333, 0.2383], ["C", 0.5, 0.3333, 0.2383], ["C", 0.6667, 0.6667, 0.2383], ["C", 0.8333, 0.0, 0.2383], ["C", 0.6667, 0.1667, 0.2383], ["C", 0.8333, 0.5, 0.2383], ["C", 0.0, 0.8333, 0.2383], ["C", 0.0, 0.3333, 0.2383], ["H", 0.1667, 0.6667, 0.2621], ["H", 0.3333, 0.0, 0.2621], ["H", 0.1667, 0.1667, 0.2621], ["H", 0.3333, 0.5, 0.2621], ["H", 0.5, 0.8333, 0.2621], ["H", 0.5, 0.3333, 0.2621], ["H", 0.6667, 0.6667, 0.2621], ["H", 0.8333, 0.0, 0.2621], ["H", 0.6667, 0.1667, 0.2621], ["H", 0.8333, 0.5, 0.2621], ["H", 0.0, 0.8333, 0.2621], ["H", 0.0, 0.3333, 0.2621], ["O", 0.8004, 0.1372, 0.6486], ["Y", 0.345, 0.6274, 0.773], ["O", 0.6915, 0.3833, 0.7575], ["Al", 0.5279, 0.2562, 0.7415], ["O", 0.1333, 0.3393, 0.8641], ["O", 0.4677, 0.0682, 0.7367], ["Al", 0.8302, 0.1962, 0.6874], ["Al", 0.6585, 0.1725, 0.948], ["O", 0.2034, 0.5515, 0.6958], ["Al", 0.0908, 0.9394, 0.6698], ["Al", 0.7153, 0.5581, 0.7667], ["O", 0.6864, 0.8472, 0.9621], ["Al", 0.9245, 0.5011, 0.8808], ["Al", 0.9982, 0.0722, 0.7858], ["O", 0.0215, 0.5126, 0.963], ["O", 0.5128, 0.8174, 0.7461], ["O", 0.2532, 0.7817, 0.9105], ["Al", 0.8403, 0.0176, 0.9425], ["Al", 0.2945, 0.0536, 0.7867], ["Al", 0.1657, 0.1659, 0.945], ["O", 0.3292, 0.8508, 0.7027], ["O", 0.0806, 0.5608, 0.8577], ["O", 0.8982, 0.8556, 0.9036], ["Al", 0.5275, 0.6667, 0.945], ["O", 0.821, 0.546, 0.8569], ["Al", 0.9271, 0.0005, 0.7202], ["O", 0.8677, 0.3027, 0.8882], ["O", 0.7691, 0.8951, 0.741], ["O", 0.6626, 0.8274, 0.6449], ["Y", 0.3371, 0.9932, 0.9304], ["O", 0.5845, 0.6026, 0.7554], ["Al", 0.2825, 0.9631, 0.7223], ["O", 0.7467, 0.9909, 0.9066], ["Al", 0.6844, 0.3867, 0.6843], ["O", 0.8545, 0.6852, 0.9635], ["O", 0.014, 0.0073, 0.6461], ["O", 0.8936, 0.6787, 0.7502], ["O", 0.951, 0.8683, 0.6997], ["O", 0.397, 0.0074, 0.8077], ["O", 0.9943, 0.2135, 0.8055], ["O", 0.1574, 0.5126, 0.9113], ["O", 0.7261, 0.567, 0.695], ["O", 0.2247, 0.0516, 0.6976], ["O", 0.6638, 0.6496, 0.9185], ["O", 0.2872, 0.3853, 0.8202], ["Al", 0.5403, 0.8052, 0.8432], ["Al", 0.1269, 0.2961, 0.7274], ["Al", 0.0655, 0.7479, 0.7689], ["O", 0.2724, 0.3453, 0.6984], ["Y", 0.8563, 0.294, 0.778], ["O", 0.8097, 0.1506, 0.9617], ["Al", 0.1102, 0.6461, 0.9359], ["O", 0.6774, 0.3279, 0.9635], ["Al", 0.1671, 0.6721, 0.6697], ["O", 0.3074, 0.1464, 0.9638], ["O", 0.5069, 0.0197, 0.9646], ["O", 0.659, 0.3456, 0.6471], ["O", 0.3953, 0.2328, 0.7691], ["O", 0.9175, 0.4825, 0.8035], ["O", 0.3178, 0.6601, 0.6476], ["O", 0.4883, 0.5174, 0.6481], ["Al", 0.7577, 0.4506, 0.8234], ["Al", 0.6797, 0.8978, 0.7789], ["O", 0.6829, 0.7868, 0.8581], ["O", 0.3304, 0.1813, 0.6475], ["Al", 0.2986, 0.4929, 0.6707], ["O", 0.5086, 0.2934, 0.7033], ["O", 0.0493, 0.1153, 0.7484], ["O", 0.4964, 0.9856, 0.6456], ["O", 0.1776, 0.3176, 0.9631], ["Al", 0.0391, 0.03, 0.893], ["O", 0.5864, 0.1299, 0.9116], ["Al", 0.3404, 0.2353, 0.6842], ["O", 0.671, 0.2658, 0.8212], ["Al", 0.2964, 0.3103, 0.7855], ["O", 0.0208, 0.5326, 0.6476], ["O", 0.9479, 0.6093, 0.9126], ["O", 0.797, 0.329, 0.6989], ["Al", 0.3215, 0.6726, 0.8981], ["O", 0.6038, 0.0017, 0.8519], ["O", 0.0382, 0.6575, 0.7012], ["Al", 0.6096, 0.7331, 0.7294], ["O", 0.5362, 0.7816, 0.8044], ["O", 0.1569, 0.6584, 0.7557], ["O", 0.5059, 0.5147, 0.9643], ["O", 0.4983, 0.737, 0.9107], ["O", 0.9935, 0.0205, 0.9629], ["Al", 0.7006, 0.1095, 0.8862], ["O", 0.723, 0.578, 0.8056], ["Al", 0.085, 0.5468, 0.7235], ["Al", 0.8957, 0.686, 0.7098], ["O", 0.1994, 0.0801, 0.9125], ["O", 0.6608, 0.0189, 0.6968], ["O", 0.1706, 0.8163, 0.9615], ["O", 0.259, 0.3992, 0.7578], ["O", 0.179, 0.3573, 0.646], ["O", 0.0335, 0.0452, 0.8543], ["O", 0.0127, 0.3724, 0.7396], ["Al", 0.5032, 0.9365, 0.7193], ["O", 0.964, 0.1618, 0.7015], ["O", 0.6851, 0.0642, 0.7865], ["O", 0.3728, 0.6661, 0.8597], ["O", 0.845, 0.9094, 0.7963], ["O", 0.2119, 0.5903, 0.8102], ["Al", 0.8408, 0.6866, 0.9257], ["O", 0.1879, 0.9294, 0.7572], ["O", 0.1749, 0.1202, 0.8012], ["O", 0.3714, 0.674, 0.9628], ["O", 0.0572, 0.7675, 0.8082], ["O", 0.8115, 0.6853, 0.6456], ["O", 0.5601, 0.6956, 0.6935], ["Al", 0.5774, 0.0799, 0.8169], ["Al", 0.1158, 0.2159, 0.835], ["Al", 0.6865, 0.799, 0.8972], ["O", 0.0195, 0.1657, 0.9158], ["Al", 0.6553, 0.6578, 0.6661], ["O", 0.1534, 0.8305, 0.6496], ["Al", 0.2296, 0.506, 0.8427], ["Al", 0.0478, 0.3316, 0.8987], ["Y", 0.8596, 0.7804, 0.8341], ["Al", 0.6336, 0.9637, 0.6595], ["Al", 0.071, 0.6177, 0.8216]]}, "structure_after_r2scan": {"lattice_angstrom": [[9.228, 5.328, 0.0], [-9.228, 5.328, 0.0], [0.0, 0.0, 44.911]], "sites_fractional": [["Si", 0.0004, 0.5046, 0.6122], ["Si", 0.1626, 0.8324, 0.6108], ["Si", 0.0014, 0.0019, 0.6102], ["Si", 0.1642, 0.3347, 0.6105], ["Si", 0.3302, 0.6657, 0.6103], ["Si", 0.3314, 0.1706, 0.6112], ["Si", 0.4929, 0.499, 0.6101], ["Si", 0.6649, 0.8296, 0.6076], ["Si", 0.495, 0.9986, 0.6097], ["Si", 0.6645, 0.3362, 0.6113], ["Si", 0.8288, 0.668, 0.6102], ["Si", 0.8282, 0.1647, 0.6108], ["C", 0.1663, 0.6693, 0.5965], ["C", 0.3291, 0.0008, 0.5975], ["C", 0.1655, 0.1689, 0.5962], ["C", 0.3302, 0.5008, 0.5958], ["C", 0.4976, 0.8322, 0.5958], ["C", 0.4979, 0.3349, 0.5968], ["C", 0.6614, 0.663, 0.5953], ["C", 0.8326, 0.0004, 0.5966], ["C", 0.6636, 0.1676, 0.5969], ["C", 0.8326, 0.5018, 0.5973], ["C", 0.9981, 0.8332, 0.5965], ["C", 0.995, 0.3329, 0.5979], ["Si", 0.1665, 0.6673, 0.5544], ["Si", 0.3322, 0.0, 0.5546], ["Si", 0.1667, 0.1672, 0.5544], ["Si", 0.333, 0.5002, 0.5541], ["Si", 0.4991, 0.8326, 0.5539], ["Si", 0.4995, 0.3337, 0.5545], ["Si", 0.6653, 0.6653, 0.5537], ["Si", 0.8337, 0.0006, 0.5542], ["Si", 0.6665, 0.1673, 0.5545], ["Si", 0.8335, 0.5002, 0.5549], ["Si", 0.0, 0.833, 0.5543], ["Si", 0.9985, 0.333, 0.5549], ["C", 0.1667, 0.5, 0.5402], ["C", 0.3333, 0.8333, 0.5402], ["C", 0.1667, 1.0, 0.5402], ["C", 0.3333, 0.3333, 0.5402], ["C", 0.5, 0.6667, 0.5402], ["C", 0.5, 0.1667, 0.5402], ["C", 0.6667, 0.5, 0.5402], ["C", 0.8333, 0.8333, 0.5402], ["C", 0.6667, 1.0, 0.5402], ["C", 0.8333, 0.3333, 0.5402], ["C", 0.0, 0.6667, 0.5402], ["C", 0.0, 0.1667, 0.5402], ["Si", 0.1667, 0.5, 0.4981], ["Si", 0.3333, 0.8333, 0.4981], ["Si", 0.1667, 1.0, 0.4981], ["Si", 0.3333, 0.3333, 0.4981], ["Si", 0.5, 0.6667, 0.4981], ["Si", 0.5, 0.1667, 0.4981], ["Si", 0.6667, 0.5, 0.4981], ["Si", 0.8333, 0.8333, 0.4981], ["Si", 0.6667, 1.0, 0.4981], ["Si", 0.8333, 0.3333, 0.4981], ["Si", 0.0, 0.6667, 0.4981], ["Si", 0.0, 0.1667, 0.4981], ["C", 0.1667, 0.6667, 0.484], ["C", 0.3333, 0.0, 0.484], ["C", 0.1667, 0.1667, 0.484], ["C", 0.3333, 0.5, 0.484], ["C", 0.5, 0.8333, 0.484], ["C", 0.5, 0.3333, 0.484], ["C", 0.6667, 0.6667, 0.484], ["C", 0.8333, 0.0, 0.484], ["C", 0.6667, 0.1667, 0.484], ["C", 0.8333, 0.5, 0.484], ["C", 0.0, 0.8333, 0.484], ["C", 0.0, 0.3333, 0.484], ["Si", 0.1667, 0.6667, 0.442], ["Si", 0.3333, 0.0, 0.442], ["Si", 0.1667, 0.1667, 0.442], ["Si", 0.3333, 0.5, 0.442], ["Si", 0.5, 0.8333, 0.442], ["Si", 0.5, 0.3333, 0.442], ["Si", 0.6667, 0.6667, 0.442], ["Si", 0.8333, 0.0, 0.442], ["Si", 0.6667, 0.1667, 0.442], ["Si", 0.8333, 0.5, 0.442], ["Si", 0.0, 0.8333, 0.442], ["Si", 0.0, 0.3333, 0.442], ["C", 1.0, 0.5, 0.4281], ["C", 0.1667, 0.8333, 0.4281], ["C", 0.0, 0.0, 0.4281], ["C", 0.1667, 0.3333, 0.4281], ["C", 0.3333, 0.6667, 0.4281], ["C", 0.3333, 0.1667, 0.4281], ["C", 0.5, 0.5, 0.4281], ["C", 0.6667, 0.8333, 0.4281], ["C", 0.5, 1.0, 0.4281], ["C", 0.6667, 0.3333, 0.4281], ["C", 0.8333, 0.6667, 0.4281], ["C", 0.8333, 0.1667, 0.4281], ["Si", 1.0, 0.5, 0.3859], ["Si", 0.1667, 0.8333, 0.3859], ["Si", 0.0, 0.0, 0.3859], ["Si", 0.1667, 0.3333, 0.3859], ["Si", 0.3333, 0.6667, 0.3859], ["Si", 0.3333, 0.1667, 0.3859], ["Si", 0.5, 0.5, 0.3859], ["Si", 0.6667, 0.8333, 0.3859], ["Si", 0.5, 1.0, 0.3859], ["Si", 0.6667, 0.3333, 0.3859], ["Si", 0.8333, 0.6667, 0.3859], ["Si", 0.8333, 0.1667, 0.3859], ["C", 0.1667, 0.6667, 0.3719], ["C", 0.3333, 0.0, 0.3719], ["C", 0.1667, 0.1667, 0.3719], ["C", 0.3333, 0.5, 0.3719], ["C", 0.5, 0.8333, 0.3719], ["C", 0.5, 0.3333, 0.3719], ["C", 0.6667, 0.6667, 0.3719], ["C", 0.8333, 0.0, 0.3719], ["C", 0.6667, 0.1667, 0.3719], ["C", 0.8333, 0.5, 0.3719], ["C", 0.0, 0.8333, 0.3719], ["C", 0.0, 0.3333, 0.3719], ["H", 0.1667, 0.6667, 0.3481], ["H", 0.3333, 0.0, 0.3481], ["H", 0.1667, 0.1667, 0.3481], ["H", 0.3333, 0.5, 0.3481], ["H", 0.5, 0.8333, 0.3481], ["H", 0.5, 0.3333, 0.3481], ["H", 0.6667, 0.6667, 0.3481], ["H", 0.8333, 0.0, 0.3481], ["H", 0.6667, 0.1667, 0.3481], ["H", 0.8333, 0.5, 0.3481], ["H", 0.0, 0.8333, 0.3481], ["H", 0.0, 0.3333, 0.3481], ["Si", 0.0055, 0.5008, 0.9988], ["Si", 0.1678, 0.8268, 0.9987], ["Si", 0.0008, 0.9996, 0.0009], ["Si", 0.1712, 0.3313, 0.9987], ["Si", 0.3404, 0.6648, 0.9986], ["Si", 0.3315, 0.1622, 0.0004], ["Si", 0.5004, 0.4986, 0.9998], ["Si", 0.6707, 0.8338, 0.0004], ["Si", 0.5006, 0.9995, 0.0016], ["Si", 0.67, 0.3353, 0.9996], ["Si", 0.8375, 0.6675, 0.9989], ["Si", 0.833, 0.1664, 0.0008], ["C", 0.172, 0.6653, 0.0134], ["C", 0.3323, 0.996, 0.0138], ["C", 0.167, 0.1645, 0.0145], ["C", 0.3337, 0.4976, 0.0141], ["C", 0.5039, 0.8339, 0.0137], ["C", 0.5005, 0.331, 0.013], ["C", 0.6698, 0.6669, 0.0136], ["C", 0.835, 0.0006, 0.0139], ["C", 0.6685, 0.1672, 0.0145], ["C", 0.8369, 0.5009, 0.0132], ["C", 0.0037, 0.834, 0.0131], ["C", 0.0018, 0.3315, 0.0125], ["Si", 0.1679, 0.6664, 0.0555], ["Si", 0.3324, 0.9987, 0.056], ["Si", 0.1668, 0.1664, 0.0562], ["Si", 0.3327, 0.4994, 0.0557], ["Si", 0.5003, 0.8329, 0.056], ["Si", 0.4999, 0.333, 0.0556], ["Si", 0.6671, 0.6666, 0.0557], ["Si", 0.8334, 0.0, 0.0563], ["Si", 0.6672, 0.1671, 0.0563], ["Si", 0.8339, 0.5003, 0.0555], ["Si", 0.0011, 0.8335, 0.0556], ["Si", 0.0005, 0.3332, 0.0554], ["C", 0.1667, 0.5, 0.07], ["C", 0.3333, 0.8333, 0.07], ["C", 0.1667, 1.0, 0.07], ["C", 0.3333, 0.3333, 0.07], ["C", 0.5, 0.6667, 0.07], ["C", 0.5, 0.1667, 0.07], ["C", 0.6667, 0.5, 0.07], ["C", 0.8333, 0.8333, 0.07], ["C", 0.6667, 1.0, 0.07], ["C", 0.8333, 0.3333, 0.07], ["C", 0.0, 0.6667, 0.07], ["C", 0.0, 0.1667, 0.07], ["Si", 0.1667, 0.5, 0.1121], ["Si", 0.3333, 0.8333, 0.1121], ["Si", 0.1667, 1.0, 0.1121], ["Si", 0.3333, 0.3333, 0.1121], ["Si", 0.5, 0.6667, 0.1121], ["Si", 0.5, 0.1667, 0.1121], ["Si", 0.6667, 0.5, 0.1121], ["Si", 0.8333, 0.8333, 0.1121], ["Si", 0.6667, 1.0, 0.1121], ["Si", 0.8333, 0.3333, 0.1121], ["Si", 0.0, 0.6667, 0.1121], ["Si", 0.0, 0.1667, 0.1121], ["C", 0.1667, 0.6667, 0.1262], ["C", 0.3333, 0.0, 0.1262], ["C", 0.1667, 0.1667, 0.1262], ["C", 0.3333, 0.5, 0.1262], ["C", 0.5, 0.8333, 0.1262], ["C", 0.5, 0.3333, 0.1262], ["C", 0.6667, 0.6667, 0.1262], ["C", 0.8333, 0.0, 0.1262], ["C", 0.6667, 0.1667, 0.1262], ["C", 0.8333, 0.5, 0.1262], ["C", 0.0, 0.8333, 0.1262], ["C", 0.0, 0.3333, 0.1262], ["Si", 0.1667, 0.6667, 0.1682], ["Si", 0.3333, 0.0, 0.1682], ["Si", 0.1667, 0.1667, 0.1682], ["Si", 0.3333, 0.5, 0.1682], ["Si", 0.5, 0.8333, 0.1682], ["Si", 0.5, 0.3333, 0.1682], ["Si", 0.6667, 0.6667, 0.1682], ["Si", 0.8333, 0.0, 0.1682], ["Si", 0.6667, 0.1667, 0.1682], ["Si", 0.8333, 0.5, 0.1682], ["Si", 0.0, 0.8333, 0.1682], ["Si", 0.0, 0.3333, 0.1682], ["C", 1.0, 0.5, 0.1821], ["C", 0.1667, 0.8333, 0.1821], ["C", 0.0, 0.0, 0.1821], ["C", 0.1667, 0.3333, 0.1821], ["C", 0.3333, 0.6667, 0.1821], ["C", 0.3333, 0.1667, 0.1821], ["C", 0.5, 0.5, 0.1821], ["C", 0.6667, 0.8333, 0.1821], ["C", 0.5, 1.0, 0.1821], ["C", 0.6667, 0.3333, 0.1821], ["C", 0.8333, 0.6667, 0.1821], ["C", 0.8333, 0.1667, 0.1821], ["Si", 1.0, 0.5, 0.2243], ["Si", 0.1667, 0.8333, 0.2243], ["Si", 0.0, 0.0, 0.2243], ["Si", 0.1667, 0.3333, 0.2243], ["Si", 0.3333, 0.6667, 0.2243], ["Si", 0.3333, 0.1667, 0.2243], ["Si", 0.5, 0.5, 0.2243], ["Si", 0.6667, 0.8333, 0.2243], ["Si", 0.5, 1.0, 0.2243], ["Si", 0.6667, 0.3333, 0.2243], ["Si", 0.8333, 0.6667, 0.2243], ["Si", 0.8333, 0.1667, 0.2243], ["C", 0.1667, 0.6667, 0.2383], ["C", 0.3333, 0.0, 0.2383], ["C", 0.1667, 0.1667, 0.2383], ["C", 0.3333, 0.5, 0.2383], ["C", 0.5, 0.8333, 0.2383], ["C", 0.5, 0.3333, 0.2383], ["C", 0.6667, 0.6667, 0.2383], ["C", 0.8333, 0.0, 0.2383], ["C", 0.6667, 0.1667, 0.2383], ["C", 0.8333, 0.5, 0.2383], ["C", 0.0, 0.8333, 0.2383], ["C", 0.0, 0.3333, 0.2383], ["H", 0.1667, 0.6667, 0.2621], ["H", 0.3333, 0.0, 0.2621], ["H", 0.1667, 0.1667, 0.2621], ["H", 0.3333, 0.5, 0.2621], ["H", 0.5, 0.8333, 0.2621], ["H", 0.5, 0.3333, 0.2621], ["H", 0.6667, 0.6667, 0.2621], ["H", 0.8333, 0.0, 0.2621], ["H", 0.6667, 0.1667, 0.2621], ["H", 0.8333, 0.5, 0.2621], ["H", 0.0, 0.8333, 0.2621], ["H", 0.0, 0.3333, 0.2621], ["O", 0.8007, 0.1333, 0.6485], ["Y", 0.3463, 0.6154, 0.7725], ["O", 0.6921, 0.3733, 0.758], ["Al", 0.5304, 0.246, 0.7414], ["O", 0.1341, 0.3282, 0.8638], ["O", 0.4695, 0.0577, 0.7364], ["Al", 0.8327, 0.1897, 0.6873], ["Al", 0.6577, 0.1685, 0.9481], ["O", 0.204, 0.5421, 0.6956], ["Al", 0.0915, 0.9337, 0.6694], ["Al", 0.7169, 0.5483, 0.7669], ["O", 0.6841, 0.8431, 0.9625], ["Al", 0.9281, 0.4925, 0.8809], ["Al", 0.0002, 0.0575, 0.7856], ["O", 0.0225, 0.5078, 0.9632], ["O", 0.5131, 0.8061, 0.7459], ["O", 0.2536, 0.7728, 0.9106], ["Al", 0.8362, 0.0107, 0.9436], ["Al", 0.2971, 0.0407, 0.7864], ["Al", 0.1636, 0.1584, 0.945], ["O", 0.3302, 0.8403, 0.7023], ["O", 0.0823, 0.5502, 0.8575], ["O", 0.9006, 0.8409, 0.9011], ["Al", 0.5277, 0.6638, 0.9454], ["O", 0.8249, 0.5371, 0.8569], ["Al", 0.928, 0.991, 0.72], ["O", 0.8704, 0.2932, 0.8881], ["O", 0.7716, 0.8866, 0.7415], ["O", 0.6615, 0.8231, 0.645], ["Y", 0.3365, 0.9856, 0.9308], ["O", 0.5876, 0.5957, 0.756], ["Al", 0.2842, 0.9537, 0.7217], ["O", 0.7507, 0.9808, 0.9067], ["Al", 0.6859, 0.3794, 0.6842], ["O", 0.8562, 0.6822, 0.9634], ["O", 0.014, 0.002, 0.6462], ["O", 0.8945, 0.6689, 0.7501], ["O", 0.9529, 0.8597, 0.6997], ["O", 0.4008, 0.9969, 0.8077], ["O", 0.9976, 0.2003, 0.805], ["O", 0.16, 0.5027, 0.9112], ["O", 0.7266, 0.5588, 0.6952], ["O", 0.2259, 0.0437, 0.6975], ["O", 0.6664, 0.6443, 0.9193], ["O", 0.2891, 0.3703, 0.8203], ["Al", 0.5409, 0.7926, 0.8432], ["Al", 0.1297, 0.2859, 0.7271], ["Al", 0.0668, 0.7369, 0.7684], ["O", 0.2734, 0.3362, 0.6982], ["Y", 0.8623, 0.2828, 0.7784], ["O", 0.8077, 0.1457, 0.9619], ["Al", 0.1121, 0.6409, 0.9364], ["O", 0.6749, 0.3231, 0.9634], ["Al", 0.1693, 0.6656, 0.6695], ["O", 0.3052, 0.14, 0.9639], ["O", 0.5059, 0.0171, 0.9648], ["O", 0.6596, 0.341, 0.6471], ["O", 0.3974, 0.2203, 0.7691], ["O", 0.9189, 0.4698, 0.8038], ["O", 0.3174, 0.6543, 0.6476], ["O", 0.4863, 0.5121, 0.6481], ["Al", 0.7593, 0.4388, 0.8235], ["Al", 0.6826, 0.8862, 0.7794], ["O", 0.6823, 0.7728, 0.8579], ["O", 0.3306, 0.1757, 0.6473], ["Al", 0.2981, 0.4842, 0.67], ["O", 0.5101, 0.2848, 0.7034], ["O", 0.0513, 0.1042, 0.7482], ["O", 0.4973, 0.9829, 0.6457], ["O", 0.1759, 0.3109, 0.9629], ["Al", 0.0394, 0.0195, 0.8927], ["O", 0.5898, 0.1209, 0.9115], ["Al", 0.3426, 0.2274, 0.684], ["O", 0.6734, 0.2538, 0.8223], ["Al", 0.2976, 0.2963, 0.7854], ["O", 0.0209, 0.5277, 0.6477], ["O", 0.9495, 0.6, 0.9129], ["O", 0.799, 0.3221, 0.6993], ["Al", 0.322, 0.6636, 0.8982], ["O", 0.6064, 0.9894, 0.8521], ["O", 0.0402, 0.6496, 0.7014], ["Al", 0.6127, 0.7242, 0.7296], ["O", 0.5373, 0.7703, 0.8045], ["O", 0.1555, 0.6444, 0.7557], ["O", 0.5033, 0.5105, 0.9643], ["O", 0.4999, 0.7299, 0.9104], ["O", 0.9907, 0.0149, 0.963], ["Al", 0.7028, 0.0992, 0.8863], ["O", 0.7258, 0.5671, 0.8058], ["Al", 0.0843, 0.535, 0.7231], ["Al", 0.8968, 0.677, 0.7095], ["O", 0.1974, 0.069, 0.9129], ["O", 0.663, 0.0119, 0.6969], ["O", 0.1716, 0.8117, 0.9616], ["O", 0.2613, 0.3867, 0.7579], ["O", 0.1758, 0.3498, 0.646], ["O", 0.0369, 0.0349, 0.8541], ["O", 0.016, 0.3617, 0.7395], ["Al", 0.5041, 0.9247, 0.719], ["O", 0.9642, 0.1524, 0.7016], ["O", 0.6893, 0.0538, 0.7868], ["O", 0.3737, 0.6543, 0.8598], ["O", 0.8465, 0.8965, 0.7967], ["O", 0.2138, 0.5763, 0.8101], ["Al", 0.8427, 0.6785, 0.9256], ["O", 0.1911, 0.9179, 0.7567], ["O", 0.1767, 0.1057, 0.8008], ["O", 0.3708, 0.6716, 0.9628], ["O", 0.0598, 0.7552, 0.8078], ["O", 0.8104, 0.6803, 0.6458], ["O", 0.5634, 0.6898, 0.6938], ["Al", 0.581, 0.0688, 0.817], ["Al", 0.1177, 0.2044, 0.8348], ["Al", 0.6889, 0.789, 0.897], ["O", 0.0212, 0.157, 0.9154], ["Al", 0.6543, 0.6518, 0.6657], ["O", 0.1535, 0.8249, 0.6496], ["Al", 0.2319, 0.4941, 0.8426], ["Al", 0.0505, 0.3224, 0.8986], ["Y", 0.8623, 0.7676, 0.8348], ["Al", 0.6343, 0.9607, 0.6592], ["Al", 0.0737, 0.6057, 0.8213]]}, "definitions": "The barrier for holes is the channel's valence edge less the insulator's, and that for electrons is the insulator's conduction edge less the channel's. By our own rule, the glass's valence edge passes over one filled level for every 20 anions, which in oxides usually puts it 0.2 to 0.7 eV under the highest, and with nitrogen can put it further. Its conduction edge passes over up to as many empty levels that are spread over fewer than ten atoms.", "run_times": ["r²SCAN and HSE06 on the channel's crystal (8 atoms): 8 s on 16 vCPUs (Intel Xeon).", "melt, quench and vibrations of the glass with PET-MAD, 6 runs (120 atoms): 1,290 to 1,602 s each on 4 vCPUs (Intel Xeon).", "r²SCAN relaxation of the glass in the DFT code, 6 runs (120 atoms): 128 to 296 s each on 16 vCPUs (AMD EPYC, Intel Xeon).", "levels of the glass in the DFT code, once with HSE06 and twice with dielectric-dependent PBE0, 6 runs (120 atoms): 147 to 430 s each on 16 vCPUs (AMD EPYC, Intel Xeon).", "melt and quench of the insulator on the channel with PET-MAD, 10 runs (290 atoms): 771 to 1,997 s each on 16 vCPUs (AMD EPYC, Intel Xeon).", "r²SCAN relaxation of the stack in the DFT code, 10 runs (386 atoms): 148 to 432 s each on 16 vCPUs (AMD EPYC, Intel Xeon)."]}